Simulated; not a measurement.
{"formula": "K2Cr2TiS6", "space_group": "C2/m", "property": "Bader charges", "method": {"name": "r²SCAN, with Bader's analysis of the density", "program": "our DFT code", "known_error": "In our tests on over 100 crystals, our DFT code's and VASP's mean charges of an element differed by 0.01 e in the median, and by about 0.3 e at most, in perchlorates, where our DFT code's match a calculation with all the electrons."}, "notes": ["A Bader charge is not an oxidation state: in a salt it's usually smaller, and in an alloy it also counts how the atoms share the space.", "Our own script averages the atoms' charges, and gives any maximum of the density on a bond between two like atoms of a non-metal or metalloid to those atoms.", "The remaining notes are on the crystal's structure and ground state.", "r²SCAN can choose the wrong magnetic order, or give one to a crystal that really has none."], "caution": "The crystal's structure or ground state is in some doubt; see the notes after the results.", "structure": {"cell": {"a": 6.09, "b": 10.589, "c": 7.702, "beta": 105.32}, "sites": [["K", "4g", 0, 0.1654, 0], ["Cr", "4h", 0, 0.3321, 0.5], ["Ti", "2c", 0, 0, 0.5], ["S", "4i", 0.278, 0, 0.321], ["S", "8j", 0.2284, 0.1668, 0.6802]], "relaxed_in": "r²SCAN", "starting_structure": "a calculated one from the Alexandria database"}, "values": {"mean_charges_e": {"K": 0.82, "Cr": 1.42, "Ti": 1.92, "S": -1.07}, "mean_basin_volumes_Å3": {"K": 21.0, "Cr": 9.7, "Ti": 8.8, "S": 27.4}}, "ground_state": {"method": "r²SCAN", "program": "our DFT code", "energy_above_hull_meV_per_atom": 0, "magnetic_order": "antiferromagnetic", "kind_of_order_is_decided_in_this_method": false}, "notes_on_the_results": {"notes": ["The basins leave out 2% of the cell, where the density is under 0.001 electrons per bohr³.", "The remaining notes are on the crystal's structure and ground state.", "In its magnetic order, a distortion shifts atoms by up to 0.01 Å, which is averaged out in the structure that is given.", "Without a U, the gap in r²SCAN of a compound with moments on an open d shell can be several times too narrow."]}, "run_times": {"this_property": ["Our DFT code, r²SCAN single point with Bader charges (22 atoms, 90 k-points, spin-polarised): 98 s on 16 vCPUs (Intel Xeon)."]}}